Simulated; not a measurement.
{"formula": "PdIrVO6", "space_group": "P-31c", "property": "magnetic ground state among collinear orders", "method": {"name": "r²SCAN", "program": "dft", "known_error": "On insulators without a U in our tests, it told rightly whether a magnet has a net moment or is an antiferromagnet in 124 of 135, missed measured ordered moments by 0.4 μB on average, and gave an order to 9 of 22 that really have none. Its competing phases and elements may have used any of our builds. Put on one zero, their energies agreed within 0.13 meV per atom in nine of ten, but about one magnetic run in fifty ended in another state."}, "notes": ["The values leave out spin–orbit coupling.", "The ground state's two gaps alone don't show whether spin–orbit coupling has inverted the bands.", "With spin–orbit coupling a gap in r²SCAN is usually too narrow, unless the bands are inverted, so it needn't be nearer the real one than the gap without."], "caution": "Some of these results are doubtful; see the notes after them.", "structure": {"cell": {"a": 4.865, "c": 8.974}, "sites": [["Pd", "2b", 0, 0, 0], ["Ir", "2c", "1/3", "2/3", 0.25], ["V", "2d", "2/3", "1/3", 0.25], ["O", "12i", 0.0157, 0.3506, 0.6293]], "relaxed_in": "r²SCAN", "starting_structure": "a calculated one from the Alexandria database"}, "values": {"magnetic_order": "none", "kind_of_order_is_decided_in_this_method": true, "net_moment_μB_per_formula_unit": 0.0}, "ground_state": {"method": "r²SCAN", "program": "dft", "energy_above_hull_meV_per_atom": 92}, "notes_on_the_results": {"notes": ["No lower state came from starting with parallel or opposed spins.", "In r²SCAN, a gap as narrow as this crystal's is often half the real one, or less."]}}